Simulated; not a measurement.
{"formula": "Ba2SnAs2", "space_group": "P2_1/c", "property": "Bader charges", "method": {"name": "r²SCAN+rVV10, with Bader's analysis of the density", "program": "our DFT code", "known_error": "In our tests on over 100 crystals, our DFT code's and VASP's mean charges of an element differed by 0.01 e in the median, and by about 0.3 e at most, in perchlorates, where our DFT code's match a calculation with all the electrons."}, "notes": ["Sites are numbered by element in the order of the structure's list, and are given only where an element's atoms differ by 0.05 e or more.", "A Bader charge is not an oxidation state: in a salt it's usually smaller, and in an alloy it also counts how the atoms share the space.", "Our own script averages the atoms' charges, and gives any maximum of the density on a bond between two like atoms of a non-metal or metalloid to those atoms.", "The values leave out spin–orbit coupling."], "caution": "The crystal's structure or ground state is in some doubt; see the notes after the results.", "structure": {"cell": {"a": 8.941, "b": 9.79, "c": 7.849, "beta": 105.09}, "sites": [["Ba", "4e", 0.0084, 0.1351, 0.2575], ["Ba", "4e", 0.4569, 0.6584, 0.0883], ["Sn", "4e", 0.3481, 0.0544, 0.9885], ["As", "4e", 0.2203, 0.6134, 0.6629], ["As", "4e", 0.2428, 0.1144, 0.6567]], "relaxed_in": "r²SCAN+rVV10", "starting_structure": "a calculated one from the Open Quantum Materials Database"}, "values": {"mean_charges_e": {"Ba": 1.31, "Sn": 0.1, "As": -1.36}, "charges_of_unlike_sites_e": {"Ba1": 1.35, "Ba2": 1.27, "As1": -1.38, "As2": -1.33}, "mean_basin_volumes_Å3": {"Ba": 28.8, "Sn": 29.1, "As": 39.6}}, "ground_state": {"method": "r²SCAN+rVV10", "program": "our DFT code", "energy_above_hull_meV_per_atom": 12, "magnetic_order": "none"}, "notes_on_the_results": {"notes": ["The remaining notes are on the crystal's structure and ground state.", "At its size, the gap in r²SCAN+rVV10 is typically 20 to 40% too narrow, by our tests, and can be under half the real one."]}, "run_times": {"this_property": ["Our DFT code, r²SCAN+rVV10 single point with Bader charges (20 atoms, 60 k-points): 28 s on 16 vCPUs (AMD EPYC)."]}}